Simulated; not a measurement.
{"formula": "BaCaMg2", "space_group": "P4/mmm", "property": "electric field gradients and quadrupole couplings", "method": {"name": "r²SCAN", "program": "dft", "known_error": "In our tests on 74 crystals, 83 quadrupole couplings of various elements lay typically 10% from the measured ones, and within 25% four times in five, though small ones can be far off."}, "notes": ["The gradients are for atoms at rest. Vzz is the tensor's principal value of largest size. A coupling is the size of eQVzz/h, for the isotope's tabulated quadrupole moment Q (Stone, IAEA, INDC(NDS)-0833, 2021)."], "caution": "Some of these results are doubtful; see the notes after them.", "values": {"sites": {"Ba": {"Vzz_1e21_V_per_m2": -4.13, "asymmetry": 0.0, "isotope": "137Ba", "quadrupole_coupling_size_MHz": 23.6, "highest_NQR_line_MHz": 11.8}, "Ca": {"Vzz_1e21_V_per_m2": 1.02, "asymmetry": 0.0, "isotope": "43Ca", "quadrupole_coupling_size_MHz": 1.01, "highest_NQR_line_MHz": 0.216}, "Mg": {"Vzz_1e21_V_per_m2": -0.09, "asymmetry": 0.0, "Vzz_axis": "along c (towards a neighbouring Mg)", "isotope": "25Mg", "quadrupole_coupling_size_MHz": 0.454, "highest_NQR_line_MHz": 0.136}}}, "structure": {"cell": {"a": 4.174, "c": 8.354}, "sites": [["Ba", "1a", 0, 0, 0], ["Ca", "1b", 0, 0, 0.5], ["Mg", "2h", 0.5, 0.5, 0.2886]], "relaxed_in": "r²SCAN", "starting_structure": "a calculated one from the Alexandria database"}, "ground_state": {"method": "r²SCAN", "program": "dft", "energy_above_hull_meV_per_atom": 41, "magnetic_order": "none"}, "notes_on_the_results": {"notes": ["At Ba and Ca, a coarser mesh of k-points may change the gradient by up to a quarter, or by 0.04 × 10²¹ V/m² where it is small.", "The remaining notes are on the crystal's structure and ground state.", "The crystal's relaxation began in space group Pmmm with 4 atoms in the primitive cell, and ended within 0.03 Å of the higher symmetry of space group P4/mmm."]}, "run_times": {"this_property": ["r²SCAN single point with electric field gradients (4 atoms, 7,056 k-points): 13 s on 16 vCPUs (AMD EPYC).", "r²SCAN single point with electric field gradients (4 atoms, 2,700 k-points): 15 s on 4 vCPUs (AMD EPYC).", "Together these used 4.5 vCPU-minutes."]}}